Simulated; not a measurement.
{"formula": "TaFe9Al2", "space_group": "P4/mmm", "property": "optical response and colour of a metal", "method": {"name": "r²SCAN", "program": "dft", "known_error": "In our tests on 21 metals, its reflectance near 633 nm missed the measured one by 4 percentage points in the median, but by 19 to 28 in copper, TiN and AuAl₂, and in an earlier test by 38 in VN."}, "notes": ["The spectrum is that of independent particles, without local fields or spin–orbit coupling. The free electrons' damping isn't calculated, but taken as 0.1 eV. The transitions between bands are smeared by 0.1 eV, and their lifetimes, which would smooth peaks and dips, are left out.", "A reflectance is a flat surface's at normal incidence, and the colour is that of its mirror reflection in daylight. They and ε are means over polarisations. The film is free-standing and has that mean ε, and the sunlight is AM1.5G. The sphere is far smaller than the wavelength, and a value for a range is a mean over photon energy.", "These are the figures of the magnetic order that is given, and can change much with that order. The plasma energy and colour can be far off if the moments are false.", "The lowest plasmon is taken as the first energy at which ε₁ rises through zero with an ε₂ under 2, or under 5 if that zero is sharp. The strongest peak of energy loss can lie far higher. Over 8 eV ε₁ often grazes zero, so the plasmon can be many eV wide, and another zero could have counted. Its energy hasn't been tested against measurement.", "The remaining notes are on the crystal's structure and ground state.", "r²SCAN puts the magnetic metals Cr, Fe and Co too low in energy beside many of their compounds, so one that has been made can seem unstable, most of all where that element is among its competing phases.", "r²SCAN can give a metal moments that are too large, or that the real one lacks, and can choose the wrong order."], "values": {"unscreened_plasma_energy_of_free_electrons_eV": 2.96, "least_unscreened_plasma_energy_over_polarisations_eV": 2.41, "polarisation_of_plasmon_and_onset": "across c", "lowest_plasmon_eV": 19.48, "interband_onset_eV": null, "reflectance_percent": {"450 nm": 56, "550 nm": 60, "633 nm": 62, "650 nm": 62}, "permittivity_at_633_nm": {"ε1": -2.9, "ε2": 31}, "interband_ε2": {"0.5 eV": 60, "0.75 eV": 56, "1 eV": 45, "1.25 eV": 44, "1.5 eV": 41, "2 eV": 31, "3 eV": 16, "5 eV": 7.6}, "plasmonic_quality_−ε1/ε2_at_633_nm": 0.09, "colour_CIELAB": {"L*": 82, "a*": 0, "b*": 4, "C*": 4}, "sunlight_absorbed_by_an_opaque_piece_percent": 38, "daylight_through_a_10_nm_film_percent": 17, "width_of_hyperbolic_range_eV": 0.0, "absorption_of_a_small_sphere_in_water_um2_per_um3": {"400 to 700 nm": 13, "700 to 1350 nm": 3.4}, "mean_interband_ε2_from_800_to_2500_nm": 49}, "structure": {"cell": {"a": 3.59, "c": 11.464}, "sites": [["Ta", "1a", 0, 0, 0], ["Fe", "1c", 0.5, 0.5, 0], ["Fe", "2e", 0, 0.5, 0.5], ["Fe", "2h", 0.5, 0.5, 0.3401], ["Fe", "4i", 0, 0.5, 0.1774], ["Al", "2g", 0, 0, 0.3384]], "relaxed_in": "r²SCAN", "starting_structure": "a guess, made by putting other elements into another crystal's structure, and relaxing or resizing it with learned potentials"}, "ground_state": {"method": "r²SCAN", "program": "dft", "energy_above_hull_meV_per_atom": 88, "magnetic_order": "ferrimagnetic"}, "notes_on_the_results": {"notes": ["The free electrons' plasma energy is 2.96 eV (3.2 across c and 2.4 along c). The plasmon is given for light polarised across c, where the crystal conducts best. That polarisation's ε₁ first rises through zero at 0.42 eV, but with an ε₂ of 64 that is too damped to count as a plasmon. The lowest zero that is sharp, or has little loss, is the plasmon at 19.48 eV.", "For light polarised across c, the ε₂ of the transitions between bands is already over 1 at 0.3 eV, the lowest energy that is looked at, so no onset is given. A clear window, in which it stays under 1 just above the plasmon, is looked for only where the plasmon lies under 5 eV.", "The absorption of a small sphere of it in water has no strong, clear peak between 0.5 and 5 eV, but rises to 68 μm² per μm³ by 5 eV. The sphere's plasmon needs ε₁ near −3.5 and a small ε₂.", "From 1.34 eV to 1.57 eV, ε₁ is negative for one polarisation and positive for another, and that is the widest of several such stretches. But to count as hyperbolic it has to be larger in size than ε₂ in both, and no such range is 0.05 eV wide. Within that stretch it comes nearest at 1.46 eV, where ε is 4.1 + 46i across c and −2.8 + 37i along c."]}, "run_times": {"this_property": ["r²SCAN single point with independent-particle optics (12 atoms, 588 k-points, 147-point k-mesh for the optics, 193 bands, k·p interpolation between the k-points, spin-polarised): 44 s on 16 vCPUs (AMD EPYC)."]}}